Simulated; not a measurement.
{"formula": "GaTe0.5Se0.5", "space_group": "P6_3/mmc", "property": "random alloy", "of": {"alloy": "GaTe1-xSex", "x": 0.5}, "method": {"name": "r²SCAN+rVV10 on a special quasirandom cell of 88 atoms, at 0 K and without the entropy of mixing; the gap is HSE06's without spin–orbit coupling, self-consistent on one k-point, plus what a dense mesh adds in the end members, and with degenerate band edges averaged", "program": "The DFT code, and icet 4.0 for the arrangement", "known_error": "In our tests on 150 semiconductors to which it gave 1 to 4 eV, HSE06 missed the measured gap by 0.3 eV on average, and was up to about 1 eV too narrow in ionic ones; in 15 alloys, mostly of tetrahedral semiconductors, its bowing was 0.2 eV off on average."}, "notes": ["The distances are means over each shared site's 3 nearest atoms.", "The formation energy is relative to α-Ga, trigonal Te and trigonal Se."], "values": {"band_gap_eV": 1.42, "band_gap_with_spin_orbit_eV": 1.36, "gap_type": "indirect", "valence_top_at": "Γ", "conduction_bottom_at": "M", "least_direct_gap_eV": 1.57, "bowing_at_this_x_eV": 0.03, "end_members_gaps_in_this_structure_eV": {"GaTe": 0.89, "GaSe": 1.88}, "mixing_energy_meV_per_atom": 15.4, "interaction_parameter_eV_per_shared_site": 0.123, "formation_energy_eV_per_atom": -0.529, "density_g_per_cm3": 5.18, "volume_Å3_per_atom": 27.7, "volume_above_vegards_law_percent": 1.1, "mean_nearest_neighbour_distances_Å": {"Ga–Te": 2.65, "Ga–Se": 2.48}}, "measured": ["Measured on GaTe0.5Se0.5 (alloy, monoclinic, C2/m): band gap 1.8 eV (nanostructure, photoluminescence)."], "structure": {"cell": {"a": 3.91, "c": 16.744}, "sites": [["Ga", "4f", "1/3", "2/3", 0.1775], [{"Te": 0.5, "Se": 0.5}, "4f", "1/3", "2/3", 0.6053]], "relaxed_in": "r²SCAN+rVV10", "starting_structure": "one between the relaxed GaTe and GaSe, both begun in the structure of GaTe, which is a calculated one from the Materials Project"}, "ground_state": {"method": "r²SCAN+rVV10", "program": "dft", "energy_above_hull_meV_per_atom": 17}, "notes_on_the_results": {"notes": ["The gap with spin–orbit coupling is HSE06's, less the 0.06 eV that the coupling takes from r²SCAN+rVV10's gap in this cell.", "The bowing is of the gap from Γ to M, which is 0.89 eV in GaTe and 1.96 in GaSe.", "The structure is the supercell's average, in GaTe's symmetry, and the atoms lie up to 0.22 Å from its sites. A learned potential took the relaxation's first steps, and DFT finished it."]}, "run_times": {"this_property": ["r²SCAN+rVV10 single point, 2 runs (8 atoms, 72 k-points): 8 s and 11 s (spin-polarised) on 4 vCPUs (AMD EPYC).", "r²SCAN+rVV10 relaxation (8 atoms, 98 k-points, 7 steps): 13 s on 4 vCPUs (AMD EPYC).", "r²SCAN+rVV10 relaxation (8 atoms, 243 k-points, 5 steps): 6 s on 16 vCPUs (AMD EPYC).", "r²SCAN+rVV10 single point with band energies (8 atoms, 128 k-points, bands at 79 k-points): 7 s on 16 vCPUs (AMD EPYC).", "r²SCAN+rVV10 single point with band energies, 2 runs (8 atoms, 128 k-points): 10 s (bands at 10 k-points) and 12 s (bands at 18 k-points) on 4 vCPUs (AMD EPYC).", "r²SCAN+rVV10+SOC single point with band energies (8 atoms, 72 k-points, bands at 9 k-points): 7 s on 16 vCPUs (AMD EPYC).", "The learned potential PET-MAD, first guess at the structure, which DFT may not use (8 atoms): 16 s on 4 vCPUs (AMD EPYC).", "r²SCAN+rVV10 single point, 3 runs (8 atoms): from 10 s (72 k-points, spin-polarised) to 13 s (88 k-points) on 4 vCPUs (AMD EPYC), summing to 34 s.", "r²SCAN+rVV10 relaxation (8 atoms, 72 k-points, 7 steps): 13 s on 4 vCPUs (AMD EPYC).", "r²SCAN+rVV10 relaxation, 2 runs: 7 s (8 atoms, 300 k-points, 5 steps) and 2.4 min (88 atoms, 2×2×2 k-mesh, 6 steps) on 16 vCPUs (AMD EPYC).", "r²SCAN+rVV10 single point with band energies, 4 runs (8 atoms): from 5 s (72 k-points, bands at 8 k-points) to 12 s (72 k-points, bands at 56 k-points) on 4 vCPUs (AMD EPYC), summing to 29 s.", "r²SCAN+rVV10 single point with band energies (88 atoms, 1 k-point, bands at 4 k-points): 39 s on 16 vCPUs (AMD EPYC).", "The learned potential PET-MAD, relaxations of the shaken end members, with the choice of their supercell (88 atoms): 45 s on 4 vCPUs (AMD EPYC).", "HSE06 single point with band energies, 4 runs (8 atoms, bands at 3 k-points): from 19 s (98 k-points) to 29 s (11 k-points) on 16 vCPUs (AMD EPYC), summing to 98 s.", "icet and the learned potential PET-MAD, search for a special quasirandom structure, and its relaxation to start DFT from (88 atoms): 67 s on 4 vCPUs (AMD EPYC).", "r²SCAN+rVV10+SOC single point with band energies, 2 runs (8 atoms, 11 k-points, bands at 3 k-points): 12 to 14 s each on 4 vCPUs (AMD EPYC).", "r²SCAN+rVV10+SOC single point with band energies (88 atoms, 1 k-point, bands at 2 k-points): 1.9 min on 16 vCPUs (AMD EPYC).", "HSE06 single point with unfolded bands (88 atoms, 1 k-point, bands at 2 k-points): 24 min on 32 vCPUs (AMD EPYC).", "Together these used 15 vCPU-hours.", "Of these, the runs added for a random alloy's supercell (methods run: r²SCAN+rVV10, a learned potential, HSE06, r²SCAN+rVV10+SOC) used 15 vCPU-hours.", "A calculation may also rest on runs that weren't added for it.", "Its runs, timed or not, include those on its pure end members."]}}